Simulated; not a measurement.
{"formula": "K2SeS2O6", "space_group": "P2_1/c", "property": "electric field gradients and quadrupole couplings", "method": {"name": "r²SCAN", "program": "dft", "known_error": "In our tests on 74 crystals, 83 quadrupole couplings of various elements lay typically 10% from the measured ones, and within 25% four times in five, though small ones can be far off."}, "notes": ["The gradients are for atoms at rest. Vzz is the tensor's principal value of largest size. A coupling is the size of eQVzz/h, for the isotope's tabulated quadrupole moment Q (Stone, IAEA, INDC(NDS)-0833, 2021). A site's number counts its element's sites in the structure's order.", "The remaining notes are on the crystal's structure and ground state.", "The gap in r²SCAN is typically 20 to 30% too narrow, by our tests."], "values": {"sites": {"K1": {"Vzz_1e21_V_per_m2": 1.05, "asymmetry": 0.68, "Vzz_axis": "at 67° to its shortest bond (to O)", "isotope": "39K", "quadrupole_coupling_size_MHz": 1.54, "highest_NQR_line_MHz": 0.824}, "K2": {"Vzz_1e21_V_per_m2": -0.83, "asymmetry": 0.69, "Vzz_axis": "at 32° to its shortest bond (to O)", "isotope": "39K", "quadrupole_coupling_size_MHz": 1.2, "highest_NQR_line_MHz": 0.648}, "Se": {"Vzz_1e21_V_per_m2": -60.4, "asymmetry": 0.38}, "S1": {"Vzz_1e21_V_per_m2": 1.97, "asymmetry": 0.2, "isotope": "33S", "quadrupole_coupling_size_MHz": 3.3, "highest_NQR_line_MHz": 1.66}, "S2": {"Vzz_1e21_V_per_m2": 1.61, "asymmetry": 0.58, "isotope": "33S", "quadrupole_coupling_size_MHz": 2.71, "highest_NQR_line_MHz": 1.43}, "O1": {"Vzz_1e21_V_per_m2": 12.6, "asymmetry": 0.29, "isotope": "17O", "quadrupole_coupling_size_MHz": 7.83, "highest_NQR_line_MHz": 2.31}, "O2": {"Vzz_1e21_V_per_m2": 12.5, "asymmetry": 0.31, "isotope": "17O", "quadrupole_coupling_size_MHz": 7.72, "highest_NQR_line_MHz": 2.27}, "O3": {"Vzz_1e21_V_per_m2": 12.7, "asymmetry": 0.24, "isotope": "17O", "quadrupole_coupling_size_MHz": 7.85, "highest_NQR_line_MHz": 2.33}, "O4": {"Vzz_1e21_V_per_m2": 12.8, "asymmetry": 0.2, "isotope": "17O", "quadrupole_coupling_size_MHz": 7.95, "highest_NQR_line_MHz": 2.37}, "O5": {"Vzz_1e21_V_per_m2": 12.7, "asymmetry": 0.29, "isotope": "17O", "quadrupole_coupling_size_MHz": 7.89, "highest_NQR_line_MHz": 2.33}, "O6": {"Vzz_1e21_V_per_m2": 12.3, "asymmetry": 0.29, "isotope": "17O", "quadrupole_coupling_size_MHz": 7.64, "highest_NQR_line_MHz": 2.25}}}, "structure": {"cell": {"a": 9.602, "b": 5.985, "c": 15.143, "beta": 110.14}, "sites": [["K", "4e", 0.0522, 0.2201, 0.1846], ["K", "4e", 0.2765, 0.2286, 0.9699], ["Se", "4e", 0.3686, 0.6686, 0.6991], ["S", "4e", 0.1523, 0.7104, 0.0893], ["S", "4e", 0.3061, 0.7413, 0.8286], ["O", "4e", 0.0345, 0.7293, 0.6254], ["O", "4e", 0.1521, 0.6638, 0.5069], ["O", "4e", 0.1663, 0.0302, 0.58], ["O", "4e", 0.2093, 0.5563, 0.8337], ["O", "4e", 0.2286, 0.5439, 0.3128], ["O", "4e", 0.4478, 0.7429, 0.9051]], "relaxed_in": "r²SCAN", "starting_structure": "a measured one from the Crystallography Open Database"}, "ground_state": {"method": "r²SCAN", "program": "dft", "energy_above_hull_meV_per_atom": 57, "magnetic_order": "none"}, "run_times": {"this_property": ["r²SCAN single point with electric field gradients (44 atoms, 48 k-points): 22 s on 16 vCPUs (AMD EPYC)."]}}